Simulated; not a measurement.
{"material": "amorphous Ge₃₄As₂₀Se₄₆", "family": "infrared chalcogenide glasses", "design": {"base": "Se", "second": "As", "second_percent": 20, "third": "Ge", "third_percent": 34, "fourth": null, "fourth_percent": 0}, "nominal_atomic_percent": {"As": 20.0, "Ge": 34.0, "Se": 46.0}, "method": "One cell of this glass, which learned potentials quenched from the melt and DFT then relaxed. One cell's values scatter about the glass's. The melts were cooled under a load, which was chosen to bring six trial glasses near their measured densities. So fast a quench leaves more disorder than a real glass has, and the composition may really crystallise or unmix. VASP then calculated the cells in r²SCAN+rVV10 at one k-point, without spin. A cell counts as relaxed if no force is over 0.15 eV/Å. A learned potential proposes how the ions follow a strain or a field, and directions in which it slides are pinned. That can leave one cell's modulus a fifth too high. The moduli are Voigt's averages, an upper bound. Neighbours are counted within 0.4 Å of the sum of their covalent radii but not across four-membered rings, and their means are over the atoms. The mean bond length averages each kind of bond's median. The formation energy is from the elements' crystals and molecules, whose runs had their own cutoff and k-meshes, with no correction. The electrons' responses are plain r²SCAN's. The spectrum is of independent electrons on a finer mesh, with the empty bands raised by HSE06's shift. Tauc's line is fitted where α is 100,000 to 400,000 per cm. The index is at 1550 nm, from that spectrum alone. The index leaves out the defects' absorption, below the Tauc gap or under 0.25 eV in r²SCAN. A nearly gapless cell's index can be a fifth from the others'.", "check_against_measurements": {"summary": "Against measurements on chalcogenide films and glasses, this method's mean error, and its root-mean-square error in a change, were: density 3% low and 4% (32 cases, and 1 with no value); Young's modulus 14% low and 20% (32 cases); index 7% high and 11% (18 cases); dielectric constant κ 4% high and 24% (8 cases, and 2 with no value); Tauc gap 22% low and 29% (27 cases). Over amorphous materials of all sorts, they were 1% high and 2% for 50 bond lengths, and 1% high and 13% for 53 coordination numbers. Between like materials the Tauc gap did no better than predicting no change. There were too few cases to judge dielectric constant κ. No formation energy or thermal conductivity was compared.", "properties": {"density": {"bar": "met", "least_change_taken_as_resolved": "10%"}, "Young's modulus": {"bar": "missed, with an error in a change of 20%, against a bar of 13% and 44% for predicting no change", "least_change_taken_as_resolved": "22%"}, "refractive index": {"bar": "missed, with an error in a change of 11%, against a bar of 3.5% and 22% for predicting no change", "least_change_taken_as_resolved": "13%"}, "mean bond length": {"bar": "missed, with an error in a change of 2.7% among films, against a bar of 2% and 22% for predicting no change", "least_change_taken_as_resolved": "4%"}, "mean coordination number": {"bar": "missed, with an error in a change of 13% (15% among films), against a bar of 10% and 69% for predicting no change", "least_change_taken_as_resolved": "17%"}}, "failed": {"Tauc gap, between like materials": "an error in a change of 29%, against a bar of 9% and 24% for predicting no change"}}, "atoms_in_the_cell": {"As": 20, "Ge": 34, "Se": 46}, "density_g_per_cm3": 4.459, "youngs_modulus_gpa": 23.825, "mean_coordination": 2.88, "mean_bond_length_angstrom": 2.426, "formation_energy_ev_per_atom": -0.112, "bulk_modulus_gpa": 17.99, "shear_modulus_gpa": 9.312, "failures": [], "structure_from_the_learned_potential": {"cubic_cell_side_angstrom": 14.144, "positions_angstrom": {"As": [[4.235, 7.8, 6.288], [11.668, 7.881, 1.259], [8.5, 5.786, 1.871], [8.548, 2.209, 3.077], [14.112, 12.415, 5.1], [5.272, 12.165, 4.399], [9.264, 13.556, 4.989], [10.529, 5.782, 0.411], [9.842, 4.94, 3.786], [6.61, 10.282, 5.394], [7.821, 14.014, 2.995], [13.314, 11.883, 7.42], [6.184, 6.769, 7.459], [1.81, 13.089, 10.459], [3.245, 11.163, 3.431], [2.73, 6.039, 7.15], [4.697, 4.885, 8.137], [2.819, 10.771, 7.518], [5.503, 3.406, 6.288], [8.945, 11.035, 5.057]], "Ge": [[3.672, 3.028, 4.631], [6.067, 7.698, 9.723], [1.944, 0.71, 7.095], [2.101, 10.116, 13.028], [13.81, 8.071, 6.941], [4.574, 2.003, 0.975], [0.943, 1.231, 10.595], [10.672, 1.983, 1.813], [10.647, 9.173, 13.584], [1.732, 10.634, 5.302], [4.378, 9.425, 2.089], [3.044, 8.404, 0.341], [10.486, 1.287, 13.45], [2.176, 2.626, 12.284], [8.976, 1.529, 8.096], [11.909, 12.966, 2.285], [6.523, 1.104, 11.833], [9.489, 12.678, 1.87], [4.591, 12.249, 6.733], [7.764, 3.531, 1.141], [11.059, 6.965, 6.537], [11.679, 13.864, 9.972], [1.787, 5.193, 12.455], [12.7, 6.111, 10.663], [1.367, 12.642, 8.096], [13.689, 7.468, 14.067], [4.794, 6.403, 4.317], [2.207, 7.006, 9.339], [9.884, 4.334, 8.854], [4.007, 14.126, 10.044], [3.939, 7.948, 10.922], [8.448, 8.108, 11.632], [11.204, 11.644, 13.127], [3.952, 12.774, 1.141]], "Se": [[4.259, 2.227, 10.974], [5.602, 10.954, 0.802], [5.955, 7.758, 2.744], [10.235, 7.206, 4.333], [12.38, 0.963, 3.185], [5.509, 4.121, 0.591], [11.717, 9.19, 6.934], [8.303, 8.812, 13.893], [11.082, 4.252, 10.841], [9.368, 0.194, 10.048], [1.213, 2.417, 8.511], [6.571, 11.308, 7.604], [7.666, 0.429, 6.45], [13.396, 5.28, 13.031], [4.559, 7.181, 13.114], [12.518, 11.22, 3.794], [8.734, 2.965, 13.196], [4.366, 0.449, 7.59], [10.793, 2.812, 7.237], [9.15, 12.904, 13.645], [7.46, 9.598, 10.11], [7.312, 6.109, 11.074], [2.289, 1.708, 0.371], [12.863, 1.256, 11.33], [0.573, 8.741, 9.01], [1.646, 1.728, 4.983], [9.456, 6.557, 8.193], [2.973, 5.035, 3.545], [12.95, 12.718, 0.159], [2.035, 12.318, 13.785], [11.663, 4.339, 2.075], [12.262, 14.018, 7.662], [13.111, 5.788, 6.778], [6.572, 4.859, 4.718], [1.046, 5.069, 10.083], [5.875, 0.285, 14.121], [4.856, 1.444, 3.263], [8.962, 10.505, 2.675], [7.725, 3.303, 9.065], [11.824, 11.624, 10.792], [0.93, 8.422, 4.952], [5.904, 13.021, 10.682], [10.822, 8.223, 11.381], [14.065, 9.194, 12.457], [1.341, 7.156, 1.408], [3.41, 10.234, 11.046]]}}, "structure_relaxed_by_dft": {"cubic_cell_side_angstrom": 14.145, "positions_angstrom": {"As": [[3.951, 7.699, 6.316], [11.087, 8.647, 1.223], [8.559, 5.825, 2.364], [8.747, 2.314, 3.215], [0.149, 12.316, 4.989], [5.412, 11.974, 4.335], [9.406, 13.453, 4.935], [9.863, 6.601, 0.414], [10.37, 4.99, 3.827], [6.781, 10.086, 5.286], [8.049, 14.119, 2.958], [13.399, 11.99, 7.294], [5.904, 6.748, 7.522], [1.851, 13.147, 10.461], [3.286, 11.138, 3.393], [2.534, 5.838, 7.162], [4.541, 4.768, 8.204], [2.916, 10.747, 7.508], [5.384, 3.305, 6.327], [9.063, 10.919, 4.674]], "Ge": [[3.624, 2.915, 4.602], [5.828, 7.438, 9.872], [2.163, 0.685, 7.148], [2.001, 10.201, 13.097], [13.711, 8.13, 7.17], [4.775, 1.933, 1.031], [1.249, 1.417, 10.663], [10.9, 2.09, 1.977], [9.914, 9.914, 13.492], [1.822, 10.474, 5.307], [4.24, 9.285, 2.026], [2.523, 8.378, 0.509], [10.826, 1.591, 13.597], [2.722, 2.815, 12.25], [9.087, 1.383, 7.992], [12.047, 12.957, 2.265], [6.881, 0.77, 11.851], [9.641, 12.831, 1.658], [4.779, 12.076, 6.701], [7.94, 3.638, 1.314], [11.07, 7.005, 6.494], [12.038, 0.024, 9.803], [1.148, 4.996, 12.843], [12.39, 6.534, 10.6], [1.468, 12.645, 8.075], [13.109, 8.034, 0.026], [4.621, 6.289, 4.363], [1.962, 6.843, 9.358], [9.822, 4.327, 8.67], [4.192, 13.925, 10.08], [3.632, 7.664, 10.971], [8.302, 7.774, 11.653], [11.654, 11.861, 13.046], [4.273, 12.558, 1.013]], "Se": [[4.726, 1.976, 10.914], [5.464, 10.463, 0.382], [5.768, 7.635, 2.758], [11.075, 7.273, 4.159], [12.365, 0.826, 3.458], [5.648, 4.087, 0.716], [11.609, 9.219, 7.176], [7.788, 7.764, 13.979], [10.8, 4.615, 10.758], [9.673, 14.009, 9.733], [1.77, 2.52, 8.547], [6.714, 11.002, 7.552], [7.735, 0.312, 6.365], [12.82, 5.925, 13.055], [3.299, 6.571, 13.129], [12.748, 11.08, 3.609], [8.871, 3.074, 13.354], [4.6, 0.243, 7.595], [10.891, 2.731, 7.219], [9.545, 13.38, 13.463], [7.056, 9.381, 10.472], [7.272, 5.786, 10.835], [2.539, 1.707, 0.316], [13.067, 1.812, 11.007], [0.627, 8.828, 9.128], [1.705, 1.51, 4.983], [9.092, 6.251, 7.475], [2.838, 4.908, 3.533], [13.174, 13.227, 0.21], [2.292, 12.465, 13.652], [11.974, 4.268, 2.192], [12.713, 0.15, 7.497], [13.03, 5.826, 7.197], [6.459, 4.834, 4.841], [0.713, 5.081, 10.378], [6.096, 0.155, 0.092], [4.953, 1.349, 3.329], [8.546, 10.764, 2.292], [7.775, 3.104, 8.987], [12.547, 12.058, 10.743], [0.805, 8.304, 5.137], [6.021, 12.709, 10.793], [10.527, 8.541, 11.415], [13.861, 9.648, 12.568], [0.648, 7.584, 1.661], [3.373, 9.996, 11.163]]}}, "run_times": ["melt and quench on a learned NEP in LAMMPS, and an anneal on PET-MAD-S 1.6, 6 runs (100 atoms): 1,429 to 3,003 s each on 4 vCPUs (AMD EPYC).", "r²SCAN+rVV10 relaxation in VASP, 6 runs (100 atoms): 428 to 1,468 s each on 16 vCPUs (AMD EPYC, Intel Xeon).", "r²SCAN response to a field in VASP, 4 runs (100 atoms): 1,481 to 2,895 s each on 16 vCPUs (AMD EPYC, Intel Xeon).", "r²SCAN+rVV10 force constants in VASP, 4 runs (100 atoms): 686 to 835 s each on 16 vCPUs (AMD EPYC, Intel Xeon).", "r²SCAN+rVV10 elastic constants in VASP, 6 runs (100 atoms): 632 to 1,692 s each on 16 vCPUs (AMD EPYC, Intel Xeon).", "HSE06 levels in VASP, 4 runs (100 atoms): 147 to 318 s each on 16 vCPUs (AMD EPYC).", "r²SCAN optical spectrum in VASP, 4 runs (100 atoms): 498 to 834 s each on 16 vCPUs (AMD EPYC, Intel Xeon)."]}